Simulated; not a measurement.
{"formula": "TiNiP", "space_group": "P-62m", "property": "optical response and colour of a metal", "method": {"name": "r²SCAN", "program": "dft", "known_error": "In our tests on 21 metals, its reflectance near 633 nm missed the measured one by 4 percentage points in the median, but by 19 to 28 in copper, TiN and AuAl₂, and in an earlier test by 38 in VN."}, "notes": ["The spectrum is that of independent particles, without local fields or spin–orbit coupling. The free electrons' damping isn't calculated, but taken as 0.1 eV. The transitions between bands are smeared by 0.1 eV, and their lifetimes, which would smooth peaks and dips, are left out.", "A reflectance is a flat surface's at normal incidence, and the colour is that of its mirror reflection in daylight. They and ε are means over polarisations. The film is free-standing and has that mean ε, and the sunlight is AM1.5G. The sphere is far smaller than the wavelength, and a value for a range is a mean over photon energy. The dip is the lowest clear local minimum from 390 to 750 nm, and its place is only rough.", "These are the figures of the magnetic order that is given, and can change much with that order. The plasma energy and colour can be far off if the moments are false.", "The lowest plasmon is taken as the first energy at which ε₁ rises through zero with an ε₂ under 2, or under 5 if that zero is sharp. The strongest peak of energy loss can lie far higher. Over 8 eV ε₁ often grazes zero, so the plasmon can be many eV wide, and another zero could have counted. Its energy hasn't been tested against measurement."], "caution": "The crystal's structure or ground state is in some doubt; see the notes after the results.", "values": {"unscreened_plasma_energy_of_free_electrons_eV": 2.61, "least_unscreened_plasma_energy_over_polarisations_eV": 2.1, "polarisation_of_plasmon_and_onset": "along c", "lowest_plasmon_eV": 20.92, "interband_onset_eV": null, "reflectance_percent": {"450 nm": 51, "550 nm": 46, "633 nm": 46, "650 nm": 45}, "permittivity_at_633_nm": {"ε1": 8.6, "ε2": 16}, "dip_in_reflectance": {"wavelength_nm": 670, "reflectance_percent": 45}, "interband_ε2": {"0.5 eV": 29, "0.75 eV": 30, "1 eV": 28, "1.25 eV": 26, "1.5 eV": 21, "2 eV": 17, "3 eV": 17, "5 eV": 8.5}, "colour_CIELAB": {"L*": 74, "a*": 1, "b*": -4, "C*": 4}, "sunlight_absorbed_by_an_opaque_piece_percent": 49, "daylight_through_a_10_nm_film_percent": 25, "width_of_hyperbolic_range_eV": 0.0, "absorption_of_a_small_sphere_in_water_um2_per_um3": {"400 to 700 nm": 11, "700 to 1350 nm": 5.2}, "mean_interband_ε2_from_800_to_2500_nm": 27}, "structure": {"cell": {"a": 5.984, "c": 3.592}, "sites": [["Ti", "3f", 0.4093, 0, 0], ["Ni", "3g", 0.7453, 0, 0.5], ["P", "1a", 0, 0, 0], ["P", "2d", "1/3", "2/3", 0.5]], "relaxed_in": "r²SCAN", "starting_structure": "a calculated one from the Alexandria database"}, "ground_state": {"method": "r²SCAN", "program": "dft", "energy_above_hull_meV_per_atom": 40, "magnetic_order": "ferromagnetic"}, "notes_on_the_results": {"notes": ["The free electrons' plasma energy is 2.61 eV (2.1 across c and 3.4 along c). The plasmon is given for light polarised along c, where the crystal conducts best. That polarisation's ε₁ first rises through zero at 0.66 eV, but with an ε₂ of 26 that is too damped to count as a plasmon. The lowest zero that is sharp, or has little loss, is the plasmon at 20.92 eV.", "Up to 8 eV, the mean ε₂ of the transitions between bands has local peaks of 21 at 2.7 eV and 11 at 5.8 eV. For light polarised along c, the ε₂ of the transitions between bands is already over 1 at 0.3 eV, the lowest energy that is looked at, so no onset is given. A clear window, in which it stays under 1 just above the plasmon, is looked for only where the plasmon lies under 5 eV.", "The absorption of a small sphere of it in water has no strong, clear peak between 0.5 and 5 eV, but rises to 41 μm² per μm³ by 5 eV. The sphere's plasmon needs ε₁ near −3.5 and a small ε₂.", "From 2.87 eV to 3.82 eV, ε₁ is negative for one polarisation and positive for another, and that is the widest of several such stretches. But to count as hyperbolic it has to be larger in size than ε₂ in both, and no such range is 0.05 eV wide. Within that stretch it comes nearest at 3.36 eV, where ε is −2.2 + 14i across c and 4.4 + 14i along c.", "The remaining notes are on the crystal's structure and ground state.", "The crystal lies 40 meV per atom above another structure of this formula, one from the Materials Project in space group Pnma.", "DFT often gives a metal weak moments that the real one lacks, so this one's may not be real."]}, "run_times": {"this_property": ["r²SCAN single point with independent-particle optics (9 atoms, 1,134 k-points, 121 bands, k·p interpolation between the k-points, spin-polarised): 7.9 min on 4 vCPUs (Intel Xeon)."]}}